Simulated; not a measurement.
{"formula": "Ca5SnTe6", "space_group": "C2/m", "property": "orbital make-up of the electronic states", "method": {"name": "r²SCAN+rVV10, with Löwdin's projections of the states", "program": "our DFT code", "known_error": "In our tests on 61 crystals, our DFT code and VASP agreed within 0.05 eV on a centre and 1 point on a share nine times in ten, but another choice of orbitals often changes a share by 10 to 60% of itself, and typically moves a centre by 0.1 eV, or by 0.3 for an early metal's d and 0.7 for a metal's p."}, "notes": ["Our DFT code projects the states on free atoms' orbitals, made orthogonal by Löwdin's method, and our own script averages over energy, so counts and shares are approximate.", "A shell's centre is the mean energy of the middle 80% of its filled states, over all its element's atoms, and its marks are the means around their 10% and 90% points. Its count includes its share of the bonds, so a formally empty shell has one too.", "Energies are from the valence-band top, and states are counted down to −17 eV. A shell may have gaps between its marks, so its centre is a mean and needn't be a level. Weight in a distant band can pull a mark far out, and the centre too.", "The shares of the highest filled and the lowest empty state are means over any states that are degenerate with them. Those within 0.3 eV can differ, since a flatter band nearby can outweigh that state.", "The rest of the states lies in shells that aren't named, such as most elements' outer s, or in no orbital, as between the atoms. Most metals' empty p shells aren't projected on, so their neighbours' counts and shares take in part of that weight.", "The empty d shell of Ca is projected on for the shares, and not for the counts.", "The d shell of Ca is wide enough to take in part of the neighbours' states, so its weight in the filled states can be too high.", "These states are calculated without spin–orbit coupling, which would split Sn 5p and Te 5p.", "The remaining notes are on the crystal's structure and ground state.", "The gap in r²SCAN+rVV10 is typically 20 to 30% too narrow, by our tests."], "structure": {"cell": {"a": 7.788, "b": 13.488, "c": 7.787, "beta": 109.47}, "sites": [["Ca", "2a", 0, 0, 0], ["Ca", "4g", 0, 0.3348, 0], ["Ca", "4h", 0, 0.1671, 0.5], ["Sn", "2d", 0, 0.5, 0.5], ["Te", "4i", 0.2492, 0, 0.7496], ["Te", "8j", 0.2495, 0.1669, 0.2494]], "relaxed_in": "r²SCAN+rVV10", "starting_structure": "a calculated one from the Alexandria database"}, "values": {"filled_shells": {"Sn 5s": {"electrons_per_atom": 1.9, "centre_eV": -5.25, "lower_mark_eV": -8.5, "upper_mark_eV": -0.2}, "Sn 5p": {"electrons_per_atom": 1.8, "centre_eV": null, "lower_mark_eV": null, "upper_mark_eV": -1.8}, "Te 5s": {"electrons_per_atom": 1.8, "centre_eV": -10.32, "lower_mark_eV": -10.7, "upper_mark_eV": -9.6}, "Te 5p": {"electrons_per_atom": 5.2, "centre_eV": -1.82, "lower_mark_eV": -3.2, "upper_mark_eV": -0.8}}, "shares_within_0.3_eV_of_the_valence_band_top_percent": {"Te 5p": 59, "Sn 5s": 22, "Ca 3d": 16, "the rest": 3}, "shares_within_0.3_eV_of_the_conduction_band_bottom_percent": {"Ca 3d": 86, "Te 5p": 2, "the rest": 12}, "shares_of_the_highest_filled_state_percent": {"Te 5p": 57, "Sn 5s": 22, "Ca 3d": 18, "the rest": 2}, "shares_of_the_lowest_empty_state_percent": {"Ca 3d": 88, "the rest": 12}}, "ground_state": {"method": "r²SCAN+rVV10", "program": "our DFT code", "energy_above_hull_meV_per_atom": 19, "magnetic_order": "none"}, "notes_on_the_results": {"notes": ["Part of Sn 5p lies far down, among the s bands, which pull its lower mark down to −10.3 eV, and can pull its centre too, which comes out at −3.57 eV, so neither is given as a value."]}, "run_times": {"this_property": ["Our DFT code, r²SCAN+rVV10 single point with density of states, 2 runs (12 atoms, 4×4×4 k-mesh, 648-point k-mesh for the density of states): 41 to 47 s each on 16 vCPUs (AMD EPYC).", "Of these, the runs added for the analysis of the shells (methods run: r²SCAN+rVV10) used 11 vCPU-minutes.", "Of these, the runs added for the analysis of the band edges (methods run: r²SCAN+rVV10) used 13 vCPU-minutes.", "A calculation may also rest on runs that weren't added for it."]}}